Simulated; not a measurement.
{"formula": "Cu3Mo2O8(OH)2", "space_group": "P-1", "property": "phonon spectrum", "method": {"name": "harmonic phonons by finite displacements in r²SCAN", "program": "The DFT code for the forces and phonopy 4.13 for the interpolation, with our own scripts for the force constants and sums", "known_error": "In our tests of r²SCAN on magnetic insulators, mostly with a U, the highest optical frequency at Γ, without any longitudinal shift, was typically 1% from the measured one and at worst 35% (17 crystals), and the entropy, which lacks the spins' part, up to 22% too low (4)."}, "notes": ["The force constants are from frozen waves at 8 distinct wavevectors, on a superlattice that is at least 10 Å across.", "The LO–TO splitting is from Born charges and ε∞ found by perturbation theory with PBEsol+U, on the crystal as relaxed in PBEsol+U, with a U of 7 eV on Cu and 4.38 eV on Mo, so the longitudinal modes and the highest frequency are less sure than the rest.", "The optical frequencies at Γ are without the shift of the longitudinal modes.", "The sums over the modes are given whether or not the crystal survives to each temperature, and leave out anharmonicity, thermal expansion and the spins' part.", "An instability between the calculated wavevectors could be missed, as could a weak one to a uniform strain.", "The Debye temperature is that of a Debye spectrum with the same mean frequency, and can lie far from the usual one, which rests on the sound waves.", "The dispersion's lines are in the reciprocal axes of the conventional cell, and run from Γ up to the wave that doubles the primitive cell. A point with * is interpolated, which is least sure for the lowest branches, and can make a real mode imaginary. At ζ = 0 the longitudinal modes have their shift for that direction.", "Wavevectors q are in the reciprocal axes of the conventional cell.", "The remaining notes are on the crystal's structure and ground state.", "r²SCAN can choose the wrong magnetic order, or give one to a crystal that really has none."], "caution": "The crystal's structure or ground state is in some doubt; see the notes after the results.", "structure": {"cell": {"a": 5.385, "b": 5.59, "c": 7.547, "alpha": 103.6, "beta": 106.34, "gamma": 97.33}, "sites": [["Cu", "1a", 0, 0, 0], ["Cu", "2i", 0.2216, 0.5862, 0.1925], ["Mo", "2i", 0.3203, 0.7789, 0.6922], ["O", "2i", 0.0371, 0.7924, 0.7708], ["O", "2i", 0.1079, 0.3196, 0.9413], ["O", "2i", 0.2248, 0.7619, 0.4457], ["O", "2i", 0.4354, 0.9516, 0.1723], ["O", "2i", 0.4423, 0.5068, 0.7299], ["H", "2i", 0.2308, 0.3168, 0.868]], "relaxed_in": "r²SCAN", "starting_structure": "a measured one from the Crystallography Open Database"}, "values": {"has_imaginary_modes": false, "highest_frequency_cm-1": 3622, "optical_frequencies_at_gamma_cm-1": [64, 83, 101, 106, 110, 113, 135, 142, 153, 159, 181, 195, 205, 221, 224, 232, 260, 271, 298, 301, 306, 325, 344, 345, 355, 368, 388, 396, 399, 414, 433, 435, 446, 493, 781, 784, 790, 800, 820, 844, 866, 872, 887, 911, 925, 927, 3601, 3602], "highest_longitudinal_frequency_at_gamma_cm-1": 3622, "frequencies_at_zone_boundary_cm-1": {"q = (0, 0, 1/2)": [49, 53, 58, 68, 77, 93, 108, 110, 112, 123, 136, 150, 155, 184, 186, 205, 216, 234, 240, 248, 282, 297, 309, 321, 329, 330, 351, 353, 367, 380, 402, 403, 411, 435, 438, 459, 494, 781, 788, 798, 808, 820, 850, 867, 877, 894, 918, 930, 966, 3602, 3604], "q = (1/2, 0, 1/2)": [55, 61, 74, 75, 91, 92, 93, 117, 125, 133, 140, 155, 156, 165, 191, 199, 213, 223, 235, 274, 275, 290, 301, 310, 314, 327, 348, 358, 362, 389, 402, 407, 421, 436, 439, 458, 494, 771, 785, 801, 820, 840, 853, 869, 887, 889, 912, 920, 940, 3601, 3609], "q = (1/2, 0, 0)": [60, 75, 79, 82, 93, 95, 104, 110, 118, 131, 142, 154, 156, 171, 173, 196, 214, 234, 245, 254, 271, 286, 298, 315, 329, 330, 346, 346, 372, 378, 401, 406, 426, 439, 442, 448, 492, 777, 780, 824, 824, 848, 849, 855, 871, 897, 920, 924, 929, 3602, 3606], "q = (0, 1/2, 0)": [63, 65, 80, 84, 88, 96, 107, 110, 117, 137, 152, 155, 167, 171, 184, 185, 219, 229, 236, 244, 283, 294, 297, 310, 324, 326, 343, 358, 372, 392, 407, 410, 419, 428, 434, 446, 496, 787, 791, 799, 823, 836, 853, 876, 887, 894, 910, 928, 930, 3600, 3602], "q = (0, 1/2, 1/2)": [65, 73, 76, 82, 86, 101, 113, 115, 123, 126, 143, 155, 156, 160, 198, 200, 203, 222, 246, 257, 279, 290, 299, 310, 326, 330, 346, 358, 382, 389, 400, 410, 415, 434, 436, 444, 496, 789, 796, 806, 807, 848, 848, 866, 891, 898, 903, 928, 934, 3600, 3602], "q = (1/2, 1/2, 1/2)": [70, 72, 85, 89, 96, 105, 109, 113, 128, 132, 144, 151, 156, 167, 186, 192, 198, 228, 248, 256, 271, 279, 303, 307, 319, 331, 339, 345, 355, 385, 408, 411, 428, 432, 447, 449, 496, 788, 810, 816, 837, 848, 857, 858, 876, 892, 895, 926, 929, 3601, 3603], "q = (1/2, 1/2, 0)": [72, 75, 80, 86, 102, 105, 113, 118, 120, 128, 141, 142, 156, 170, 199, 204, 215, 215, 241, 244, 267, 283, 305, 308, 312, 316, 334, 357, 377, 382, 409, 410, 419, 429, 446, 448, 497, 800, 803, 824, 835, 848, 850, 868, 874, 887, 897, 923, 927, 3601, 3602]}, "dispersion_cm-1": {"(ζ, 0, 0)": {"ζ = 0": [0, 0, 0, 64, 83, 103, 106, 112, 113, 142, 150, 157, 159, 183, 197, 205, 221, 225, 233, 261, 271, 298, 301, 308, 325, 344, 348, 355, 368, 393, 396, 399, 414, 435, 436, 458, 493, 783, 784, 790, 821, 821, 859, 866, 873, 911, 924, 927, 931, 3601, 3608], "ζ = 1/4*": [38, 46, 58, 71, 90, 91, 103, 112, 129, 136, 142, 150, 164, 181, 184, 200, 208, 234, 245, 256, 272, 293, 295, 311, 325, 338, 348, 352, 369, 384, 398, 402, 422, 438, 439, 453, 493, 779, 781, 804, 825, 829, 855, 867, 875, 901, 922, 927, 928, 3601, 3607], "ζ = 1/2": [60, 75, 79, 82, 93, 95, 104, 110, 118, 131, 142, 154, 156, 171, 173, 196, 214, 234, 245, 254, 271, 286, 298, 315, 329, 330, 346, 346, 372, 378, 401, 406, 426, 439, 442, 448, 492, 777, 780, 824, 824, 848, 849, 855, 871, 897, 920, 924, 929, 3602, 3606]}, "(0, ζ, 0)": {"ζ = 0": [0, 0, 0, 64, 83, 104, 106, 113, 113, 142, 151, 153, 159, 183, 196, 205, 221, 227, 234, 260, 271, 298, 301, 306, 325, 344, 346, 355, 368, 390, 396, 407, 414, 433, 438, 448, 493, 784, 790, 799, 821, 827, 866, 872, 873, 911, 917, 925, 927, 3601, 3604], "ζ = 1/4*": [33, 36, 58, 81, 93, 101, 105, 109, 121, 127, 145, 161, 170, 178, 183, 201, 216, 226, 238, 250, 279, 296, 299, 309, 327, 334, 342, 357, 370, 393, 401, 407, 417, 431, 437, 447, 494, 788, 790, 798, 821, 831, 858, 874, 881, 902, 914, 926, 929, 3600, 3603], "ζ = 1/2": [63, 65, 80, 84, 88, 96, 107, 110, 117, 137, 152, 155, 167, 171, 184, 185, 219, 229, 236, 244, 283, 294, 297, 310, 324, 326, 343, 358, 372, 392, 407, 410, 419, 428, 434, 446, 496, 787, 791, 799, 823, 836, 853, 876, 887, 894, 910, 928, 930, 3600, 3602]}, "(0, 0, ζ)": {"ζ = 0": [0, 0, 0, 64, 83, 103, 106, 112, 113, 136, 142, 153, 159, 183, 202, 205, 221, 224, 232, 263, 271, 300, 301, 311, 325, 344, 345, 355, 368, 389, 396, 399, 414, 433, 440, 463, 493, 781, 784, 790, 808, 821, 849, 866, 873, 911, 919, 927, 971, 3601, 3606], "ζ = 1/4*": [26, 34, 54, 65, 77, 98, 104, 113, 117, 126, 132, 153, 167, 176, 193, 207, 221, 230, 238, 251, 278, 301, 302, 313, 330, 331, 350, 359, 366, 383, 397, 402, 413, 434, 439, 461, 493, 781, 787, 793, 808, 820, 850, 865, 875, 904, 918, 928, 969, 3601, 3605], "ζ = 1/2": [49, 53, 58, 68, 77, 93, 108, 110, 112, 123, 136, 150, 155, 184, 186, 205, 216, 234, 240, 248, 282, 297, 309, 321, 329, 330, 351, 353, 367, 380, 402, 403, 411, 435, 438, 459, 494, 781, 788, 798, 808, 820, 850, 867, 877, 894, 918, 930, 966, 3602, 3604]}}, "density_of_states": {"bin_width_cm-1": 200, "percent_of_modes": [31, 29, 13, 4, 20, 0, 0, 0, 0, 0, 0, 0, 0, 0, 0, 0, 0, 0, 4]}, "mean_frequency_cm-1": 524, "mean_frequency_by_element_cm-1": {"Cu": 196, "Mo": 292, "O": 438, "H": 1676}, "debye_temperature_of_the_mean_frequency_K": 1005, "widest_gap_cm-1": 2629, "branch_groups": [{"branches": 36, "range_cm-1": [0, 466], "kinetic_energy_percent": {"O": 60, "Cu": 25, "Mo": 14}}, {"branches": 1, "range_cm-1": [492, 497], "kinetic_energy_percent": {"O": 88}}, {"branches": 12, "range_cm-1": [771, 971], "kinetic_energy_percent": {"O": 60, "H": 30}}, {"branches": 2, "range_cm-1": [3600, 3622], "kinetic_energy_percent": {"H": 94}}], "zero_point_energy_meV_per_atom": 97.4, "vibrational_free_energy_meV_per_atom": {"50 K": 97, "100 K": 95, "200 K": 85, "298 K": 68, "600 K": -17, "1000 K": -181}, "vibrational_entropy_J_per_K_mol_atoms": {"50 K": 1.8, "100 K": 5.7, "200 K": 13.4, "298 K": 19.7, "600 K": 33.5, "1000 K": 45.0}, "isochoric_heat_capacity_J_per_K_mol_atoms": {"50 K": 3.5, "100 K": 8.2, "200 K": 14.1, "298 K": 17.4, "600 K": 21.6, "1000 K": 23.2}, "isochoric_specific_heat_at_298_K_J_per_g_K": 0.543, "mean_on_site_force_constant_N_per_m": {"Cu": 198, "Mo": 937, "O": 287, "H": 269}, "rms_displacement_along_one_axis_at_298_K_Å": {"Cu": 0.097, "Mo": 0.088, "O": 0.118, "H": 0.164}, "rms_displacement_along_one_axis_at_0_K_Å": {"Cu": 0.044, "Mo": 0.037, "O": 0.064, "H": 0.134}, "rms_displacement_by_axis_at_298_K_Å": {"Cu": {"a": 0.101, "b": 0.095, "c": 0.096}, "Mo": {"a": 0.087, "b": 0.091, "c": 0.085}, "O": {"a": 0.119, "b": 0.12, "c": 0.116}, "H": {"a": 0.137, "b": 0.186, "c": 0.151}}}, "ground_state": {"method": "r²SCAN", "program": "dft", "energy_above_hull_meV_per_atom": 0, "magnetic_order": "antiferromagnetic"}, "notes_on_the_results": {"notes": ["The zone's boundary is listed only where a wave doubles the cell. The softest mode there has 47% of its kinetic energy on Cu, 35% on O and 18% on Mo.", "The forces are those of its calculated antiferromagnetic order at 0 K.", "The remaining notes are on the crystal's structure and ground state.", "Without a U, the gap in r²SCAN of a compound with moments on an open d shell can be several times too narrow."]}, "run_times": {"this_property": ["r²SCAN single point, 244 runs (spin-polarised): from 21 s (34 atoms, 72 k-points) to 89 s (68 atoms, 36 k-points) on 16 vCPUs, summing to 3.8 h.", "PBEsol+U single point, 3 runs (34 atoms, spin-polarised): from 11 s (24 k-points) to 31 s (112 k-points) on 16 vCPUs (AMD EPYC), summing to 53 s.", "PBEsol+U search for the lowest filling of the orbitals (34 atoms, 8 k-points, spin-polarised, light settings): 55 s on 4 vCPUs (AMD EPYC).", "PBEsol+U relaxation (34 atoms, 24 k-points, spin-polarised, 7 steps): 26 s on 16 vCPUs (AMD EPYC).", "PBEsol+U single point with band energies, 3 runs (34 atoms, 112 k-points, spin-polarised): from 45 s (bands at 25 k-points) to 79 s (bands at 113 k-points) on 16 vCPUs (AMD EPYC), summing to 3.0 min.", "PBEsol+U DFPT permittivity and Born charges with their ground state (34 atoms, 40 k-points, further k-points of its own for the field's response, spin-polarised): 1.9 min on 16 vCPUs (AMD EPYC).", "phonopy, phonon spectrum and thermal properties from given force constants (17 atoms): 8 s on 4 vCPUs (AMD EPYC).", "phonopy, phonon density of states from given force constants (17 atoms): 4 s on 4 vCPUs (AMD EPYC).", "phonopy, phonon dispersion from given force constants (17 atoms): 2 s on 4 vCPUs (AMD EPYC).", "Together these used 62 vCPU-hours."]}}